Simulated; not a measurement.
{"formula": "CsW2O6", "space_group": "I4_1/amd", "property": "plasma frequency and Fermi velocity", "method": {"name": "r²SCAN+U (U = 3 eV on W)", "program": "The DFT code and BoltzTraP2 26.3.1", "known_error": "In our tests on 28 metals, its plasma frequencies missed the measured ones by 13% in the median and were mostly too high, most of all in the magnets Fe and FeSn, at 1.7 and 2.6 times the measured."}, "notes": ["BoltzTraP2 interpolated the bands from 480 irreducible k-points. The sums over the Fermi surface are at 300 K, without spin–orbit coupling. The plasma frequency is Drude's, unscreened. All electrons are taken to have one mean free path λ, which isn't calculated. Correlations that make electrons heavier are left out.", "These figures depend on the U, and this method can leave a real Mott insulator metallic.", "These are the figures of the magnetic order that is given, and can change much with that order.", "The remaining notes are on the crystal's structure and ground state.", "r²SCAN+U can choose the wrong magnetic order, or give one to a crystal that really has none.", "With a U, an order of the d orbitals can distort a crystal far more than it really does."], "caution": "Some of these results are doubtful; see the notes after them.", "structure": {"origin_choice": 2, "cell": {"a": 7.339, "c": 10.262}, "sites": [["Cs", "4a", 0, 0.75, 0.125], ["W", "8d", 0, 0, 0.5], ["O", "8e", 0, 0.25, 0.1913], ["O", "16g", 0.3143, 0.5643, 0.875]], "relaxed_in": "r²SCAN+U (U = 3 eV on W)", "starting_structure": "a calculated one from the Materials Project"}, "values": {"plasma_frequency_eV": 0.39, "rms_fermi_velocity_1e5_m_per_s": 1.23, "resistivity_times_mean_free_path_1e-16_ohm_m2": 475, "lowest_plasma_frequency_eV": 0.3, "highest_plasma_frequency_eV": 0.42, "resistivity_times_mean_free_path_along_best_axis_1e-16_ohm_m2": 377, "resistivity_times_mean_free_path_along_worst_axis_1e-16_ohm_m2": 993, "spin_polarisation_of_current_percent": 100}, "ground_state": {"method": "r²SCAN+U", "program": "dft", "energy_above_hull_meV_per_atom": 9, "magnetic_order": "ferromagnetic"}, "notes_on_the_results": {"notes": ["The plasma frequency is 0.42 eV in the ab plane and 0.30 along c, with a root mean square of 0.39.", "The resistivity times λ is 377 × 10⁻¹⁶ Ω m² in the ab plane and 993 along c, with a harmonic mean of 475.", "The mean plasma frequency is 0.39 eV for the majority spin and 0.00 eV for the minority spin, which add in squares. In these sums the two spins have 0.06 and 0.00 states per eV and atom. With one relaxation time, the current's spin polarisation is 100%, in favour of the majority spin.", "In this method it has few carriers, whose number rests on a slight overlap of the bands, so these figures are only rough.", "The remaining notes are on the crystal's structure and ground state.", "The crystal's relaxation began in space group Fd-3m with 18 atoms in the primitive cell, and didn't keep that symmetry.", "The lowest calculated mixture of competing phases rests on the fitted energy of W, with which that metal's compounds are usually off by 0.1 eV for each of its atoms, and seldom by over 0.3. Alloys and other metal-rich compounds of W are left out in r²SCAN+U, and one of them might lower the mixture.", "The crystal comes out as a metal with its U, which suits insulators: a U favours moments, and an order of charges or orbitals that would open a gap can be missed."]}, "run_times": {"this_property": ["r²SCAN+U single point with band energies, 7 runs (18 atoms, 7×7×7 k-mesh, spin-polarised): from 17 s (bands at 40 k-points) to 79 s (bands at 480 k-points) on 16 vCPUs (AMD EPYC), summing to 5.2 min.", "BoltzTraP2, band interpolation and Boltzmann transport, 4 runs (18 atoms): from 3 s (4 bands, 40 irreducible k-points) to 4 s (6 bands, 480 irreducible k-points) on 4 vCPUs (Intel Xeon), summing to 13 s.", "Together these used 85 vCPU-minutes."]}}